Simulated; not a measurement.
{"formula": "LaGa3(BO3)4", "space_group": "R32", "property": "lattice thermal conductivity", "of": {"temperature_K": 300}, "method": {"name": "the phonons' Boltzmann equation with three-phonon, four-phonon and isotope scattering, and wave-like tunnelling between branches, on forces from r²SCAN", "program": "The DFT code, phono3py 4.13 and FourPhonon 1.3, with our own scripts for the force constants", "known_error": "In our test of r²SCAN near 300 K on 44 crystals that are bonded in three dimensions, it lay typically 13% above single crystals' measured values and 50% above polycrystals', and one in ten was off by a factor of 2."}, "notes": ["The crystal is taken as perfectly ordered, and any mixing of its elements on one kind of site, as in a solid solution, would usually lower the conductivity, and greatly if their masses differ widely.", "The conductivity is a mean over directions, for the perfect lattice as it is at 0 K, whether or not that survives to this temperature.", "The force constants were fitted to the forces in 70 randomly displaced supercells, with Born charges found by perturbation theory with r²SCAN.", "The strongest bonds set the cubic forces' share, which says little of a loosely held atom.", "The carriers' medians are weighted by the heat that each mode carries, and that of the free path needn't be the product of the other two. These medians follow whichever modes still carry the heat, so more scattering can raise them.", "Branches are counted from the lowest at each wavevector.", "The phonons' mesh has 375 wavevectors, and a listed mode's share of the heat is that of all its equivalent wavevectors together. The modes nearest Γ also stand for the longer waves that the mesh misses, so their shares, and those of the lowest frequencies, depend on the mesh.", "Tunnelling between branches is in the conductivity, and is left out of the shares of the heat and of the medians.", "An element's sites are numbered in the order in which the structure lists them.", "Wavevectors q are in the reciprocal axes of the conventional cell.", "The remaining notes are on the crystal's structure and ground state.", "The gap in r²SCAN is typically 20 to 30% too narrow, by our tests."], "caution": "Some of these results are doubtful; see the notes after them.", "values": {"conductivity_W_per_m_K": 5.4, "conductivity_by_axis_W_per_m_K": {"a": 5.3, "b": 5.3, "c": 5.6}, "isotopically_pure_conductivity_W_per_m_K": 5.5, "conductivity_in_100_nm_grains_W_per_m_K": 4.3, "frequency_below_which_heat_is_carried_in_100_nm_grains_cm-1": {"50%": 94, "90%": 221}, "percent_of_heat_by_the_lowest_three_branches_in_100_nm_grains": 47, "lattice_thermal_diffusivity_mm2_per_s": 2.1, "isochoric_heat_capacity_MJ_per_m3_K": 2.63, "heat_carriers": {"median_free_path_nm": 16, "median_speed_km_per_s": 2.8, "median_lifetime_ps": 5.2, "percent_of_heat_capacity_that_carries_half_the_heat": 2.1}, "frequency_below_which_heat_is_carried_cm-1": {"50%": 82, "90%": 203}, "percent_of_heat_by_frequency_cm-1": {"0 to 50": 20, "50 to 100": 40, "100 to 150": 22, "150 to 200": 8, "200 to 250": 5, "250 to 300": 2, "over 300": 4}, "percent_of_heat_by_branch": {"1": 20, "2": 21, "3": 11, "4": 14, "5": 9, "6": 6, "7 to 60": 19}, "modes_that_carry_the_most_heat": [{"branch": 2, "at": "q = (1/5, 0, 0)", "equivalent_wavevectors": 6, "frequency_cm-1": 31, "speed_km_per_s": 3.8, "lifetime_ps": 26, "percent_of_heat": 4.3}, {"branch": 4, "at": "q = (1/5, 0, 0)", "equivalent_wavevectors": 6, "frequency_cm-1": 61, "speed_km_per_s": 5.8, "lifetime_ps": 10, "percent_of_heat": 3.9}, {"branch": 1, "at": "q = (1/5, 0, 0)", "equivalent_wavevectors": 6, "frequency_cm-1": 26, "speed_km_per_s": 3.2, "lifetime_ps": 30, "percent_of_heat": 3.5}, {"branch": 4, "at": "q = (0, 1/5, 1/5)", "equivalent_wavevectors": 6, "frequency_cm-1": 76, "speed_km_per_s": 5.1, "lifetime_ps": 11, "percent_of_heat": 3.2}, {"branch": 2, "at": "q = (1/5, 0, 1/5)", "equivalent_wavevectors": 6, "frequency_cm-1": 44, "speed_km_per_s": 3.3, "lifetime_ps": 26, "percent_of_heat": 3.1}, {"branch": 3, "at": "q = (0, 0, 1/5)", "equivalent_wavevectors": 2, "frequency_cm-1": 57, "speed_km_per_s": 5.5, "lifetime_ps": 17, "percent_of_heat": 2.5}, {"branch": 2, "at": "q = (0, 1/5, 1/5)", "equivalent_wavevectors": 6, "frequency_cm-1": 46, "speed_km_per_s": 3.6, "lifetime_ps": 13, "percent_of_heat": 1.8}, {"branch": 4, "at": "q = (1/5, 0, 1/5)", "equivalent_wavevectors": 6, "frequency_cm-1": 83, "speed_km_per_s": 4.7, "lifetime_ps": 6.7, "percent_of_heat": 1.6}], "heat_capacity_weighted_anharmonic_linewidth_percent_of_frequency": 1.8, "cubic_forces_at_classical_thermal_displacements_percent_of_harmonic": 13, "four_phonon_percent_of_heat_carrying_phonons_scattering": 14, "tunnelling_percent_of_conductivity": 9}, "structure": {"cell": {"a": 9.532, "c": 7.557}, "sites": [["La", "3a", 0, 0, 0], ["Ga", "9d", 0.553, 0, 0], ["B", "3b", 0, 0, 0.5], ["B", "9e", 0.4433, 0, 0.5], ["O", "9e", 0.5891, 0, 0.5], ["O", "9e", 0.8544, 0, 0.5], ["O", "18f", 0.0289, 0.2179, 0.1903]], "relaxed_in": "r²SCAN", "starting_structure": "a calculated one from the Alexandria database"}, "ground_state": {"method": "r²SCAN", "program": "dft", "energy_above_hull_meV_per_atom": 12, "magnetic_order": "none"}, "notes_on_the_results": {"notes": ["The conductivity would be 17% higher without four-phonon scattering, and unchanged in the relaxation-time approximation.", "Our own correction for the longest sound waves, which phono3py's mesh samples poorly, gives 11% of the conductivity.", "The grains' walls are taken to scatter every phonon. The conductivity in grains includes 0.48 W/(m K) of tunnelling, which was calculated again with the walls' scattering added to the modes' widths.", "Tunnelling isn't calculated again for the mean values without four-phonon scattering and with one isotope of each element, but is held at 0.48 W/(m K).", "By the fitted force constants, the lowest optical mode at Γ is 24 cm⁻¹, with 46% of its kinetic energy on La, 37% on O (17% on O3 and 15% on O1) and 16% on Ga; and the lowest mode of the waves that double the cell, at q = (1/2, 0, 1/2), is 48 cm⁻¹, with 64% of its kinetic energy on La, 20% on O (14% on O3) and 14% on Ga. Under 40 cm⁻¹ the fit can be off by tens of cm⁻¹, and can hide a weak instability. A mode can be low because its atoms are heavy, so these shares needn't show which atom is held most loosely.", "In its harmonic spectrum, by frozen waves, a mode at Γ or on the zone's boundary is too soft, beside the calculation's noise, to be sure of its frequency or that it's real."]}, "run_times": {"this_property": ["Drawing of randomly displaced supercells: 2 s on 4 vCPUs (AMD EPYC).", "r²SCAN single point, 60 runs: from 7 s (60 atoms, 2×2×2 k-mesh) to 21 s (100 atoms, 9 k-points) on 16 vCPUs (AMD EPYC), summing to 11 min.", "r²SCAN single point, 14 runs: from 14 s (60 atoms, 4 k-points) to 32 s (80 atoms, 4 k-points) on 4 vCPUs (AMD EPYC), summing to 5.0 min.", "r²SCAN DFPT permittivity and Born charges with their ground state (20 atoms, 54 k-points, further k-points of its own for the field's response): 12 s on 16 vCPUs (AMD EPYC).", "phono3py and FourPhonon, phonon Boltzmann transport with three-phonon scattering and randomly sampled four-phonon processes, after a fit of force constants to given forces (20 atoms, 375 three-phonon q-points): 4.0 min on 16 vCPUs (AMD EPYC).", "Together these used 4.4 vCPU-hours."]}}